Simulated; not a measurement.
{"formula": "Zr2Ni2Zn", "space_group": "Immm", "property": "electric field gradients and quadrupole couplings", "method": {"name": "r²SCAN", "program": "our DFT code", "known_error": "In our tests on 74 crystals, 83 quadrupole couplings of various elements lay typically 10% from the measured ones, and within 25% four times in five, though small ones can be far off."}, "notes": ["The gradients are for atoms at rest. Vzz is the tensor's principal value of largest size. A coupling is the size of eQVzz/h, for the isotope's tabulated quadrupole moment Q (Stone, IAEA, INDC(NDS)-0833, 2021).", "The gradient at Ni is less sure than the known error says. In our repeats of gradients over 0.3 × 10²¹ V/m² that passed our other checks, our DFT code's and VASP's sizes differed by over a quarter at 17 of 48 sites of Ni and 12 of 44 of Ir, against 4% of all others."], "caution": "Some of these results are doubtful; see the notes after them.", "structure": {"cell": {"a": 4.029, "b": 5.166, "c": 7.61}, "sites": [["Zr", "4i", 0, 0, 0.2966], ["Ni", "4g", 0, 0.27, 0], ["Zn", "2b", 0, 0.5, 0.5]], "relaxed_in": "r²SCAN", "starting_structure": "a calculated one from the Alexandria database"}, "values": {"sites": {"Zr": {"Vzz_1e21_V_per_m2": 2.38, "asymmetry": 0.8, "isotope": "91Zr", "quadrupole_coupling_size_MHz": 10.1, "highest_NQR_line_MHz": 2.77}, "Ni": {"Vzz_1e21_V_per_m2": 3.84, "asymmetry": 0.72, "isotope": "61Ni", "quadrupole_coupling_size_MHz": 15.0, "highest_NQR_line_MHz": 8.14}, "Zn": {"Vzz_1e21_V_per_m2": 6.65, "asymmetry": 0.63, "Vzz_axis": "along c", "isotope": "67Zn", "quadrupole_coupling_size_MHz": 19.6, "highest_NQR_line_MHz": 5.51}}}, "ground_state": {"method": "r²SCAN", "program": "our DFT code", "energy_above_hull_meV_per_atom": 28, "magnetic_order": "none"}, "notes_on_the_results": {"notes": ["At Zr and Ni, a coarser mesh of k-points may change the gradient by up to a quarter, or by 0.04 × 10²¹ V/m² where it is small.", "The remaining notes are on the crystal's structure and ground state.", "Another structure of this formula, one from OQMD in space group P4/mbm, lies 18 meV per atom below the crystal."]}, "run_times": {"this_property": ["Our DFT code, r²SCAN single point with electric field gradients, 2 runs (5 atoms): 13 s (5,120 k-points) and 21 s (3,072 k-points) on 16 vCPUs (AMD EPYC)."]}}